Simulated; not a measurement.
{"formula": "Y3IrIn", "space_group": "Fmmm", "property": "orbital make-up of the electronic states", "method": {"name": "r²SCAN, with Löwdin's projections of the states", "program": "our DFT code", "known_error": "In our tests on 61 crystals, our DFT code and VASP agreed within 0.05 eV on a centre and 1 point on a share nine times in ten, but another choice of orbitals often changes a share by 10 to 60% of itself, and typically moves a centre by 0.1 eV, or by 0.3 for an early metal's d and 0.7 for a metal's p."}, "notes": ["Our DFT code projects the states on free atoms' orbitals, made orthogonal by Löwdin's method, and our own script averages over energy, so counts and shares are approximate.", "The values leave out spin–orbit coupling."], "caution": "The crystal's structure or ground state is in some doubt; see the notes after the results.", "structure": {"cell": {"a": 6.526, "b": 9.626, "c": 16.372}, "sites": [["Y", "8i", 0, 0, 0.2023], ["Y", "16m", 0, 0.192, 0.3907], ["Ir", "8f", 0.25, 0.25, 0.25], ["In", "8g", 0.2082, 0, 0]], "relaxed_in": "r²SCAN", "starting_structure": "a calculated one from the Alexandria database"}, "values": {"filled_shells": null, "shares_at_the_fermi_level_percent": null}, "ground_state": {"method": "r²SCAN", "program": "our DFT code", "energy_above_hull_meV_per_atom": 67, "magnetic_order": "ferromagnetic", "kind_of_order_is_decided_in_this_method": false}, "notes_on_the_results": {"notes": ["A run for this analysis departs from the ground state's: a moment differs by 0.20 μB. So one of the two isn't converged, or they are in different states. For that reason its figures, which follow, don't count as the crystal's values. Filled states per atom, of the shells that this analysis covers, with their centre, and in brackets their mean energies around the 10% and the 90% mark: Y 4d, 2.0 electrons at −2.10 eV (−4.44 to −0.31); Ir 5d, 8.0 electrons at −2.97 eV (−3.72 to −2.01); In 5s, 1.2 electrons at −5.92 eV (−7.38 to −2.89); In 5p, 2.5 electrons at −2.14 eV (−4.99 to −0.61). Energies are from the Fermi level, and states are counted down to −12 eV, or −17 for Y 4d, In 5s and In 5p. A shell may have gaps between its marks, and a little weight in a distant band can pull either one far out. The d shell of Y is wide enough to take in part of its neighbours' states, so its count can be too high.", "A run for this analysis departs from the ground state's: a moment differs by 0.20 μB. So one of the two isn't converged, or they are in different states. For that reason its figures, which follow, don't count as the crystal's values. States at the Fermi level, per eV and per atom of each element: Y 4d 0.775, Ir 5d 0.205, In 5s 0.026 and In 5p 0.322. So the states there are 68% Y 4d, 6% Ir 5d, 1% In 5s, 9% In 5p and 15% in other orbitals. The d shell of Y is wide enough to take in part of its neighbours' states, so its share can be too high. All the states, of both spins, per eV and atom: 0.681 at the Fermi level. Below it they average 0.623 over 0.3 eV and 0.588 over 1.5 eV, and above it 0.914 and 0.955. Within 1.5 eV of the Fermi level, and averaged over about 0.1 eV, that density is highest (1.18) at +0.50 eV. It is lowest (0.43) at −0.40 eV.", "The remaining notes are on the crystal's structure and ground state.", "The crystal's relaxation began in space group P-1 with 10 atoms in the primitive cell, and ended within 0.03 Å of the higher symmetry of space group Fmmm.", "The magnetic order is undecided, since the lowest states are too close to rank with confidence. DFT often gives a metal weak moments that the real one lacks, so this one's may not be real."]}, "run_times": {"this_property": ["Our DFT code, r²SCAN single point with density of states, 2 runs (10 atoms, 1,352-point k-mesh for the density of states, spin-polarised): 3.5 min (245 k-points) and 4.7 min (847 k-points) on 16 vCPUs (AMD EPYC)."]}}